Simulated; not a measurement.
{"formula": "CsIn(HPO4)2", "space_group": "P-1", "property": "band gap", "method": {"name": "HSE06, without phonons or spin–orbit coupling, but for the values that name the coupling", "program": "dft"}, "notes": ["Coordinates of k are in the reciprocal axes of the conventional cell."], "values": {"band_gap_eV": 6.08, "gap_type": "indirect, but nearly direct", "valence_top_at": "zone-boundary point k = (0, 0, 0.5)", "conduction_bottom_at": "Γ", "least_direct_gap_eV": 6.1, "least_direct_gap_at": "Γ", "band_gap_with_spin_orbit_eV": 6.09}, "structure": {"cell": {"a": 7.411, "b": 9.13, "c": 9.836, "alpha": 65.46, "beta": 70.35, "gamma": 69.65}, "sites": [["Cs", "1a", 0, 0, 0], ["Cs", "2i", 0.1313, 0.1674, 0.5301], ["In", "1h", 0.5, 0.5, 0.5], ["In", "2i", 0.2982, 0.2834, 0.0501], ["H", "2i", 0.1155, 0.7299, 0.7438], ["H", "2i", 0.2292, 0.5443, 0.2814], ["H", "2i", 0.4339, 0.958, 0.7728], ["P", "2i", 0.0453, 0.4479, 0.7752], ["P", "2i", 0.409, 0.8796, 0.2331], ["P", "2i", 0.4092, 0.6546, 0.7833], ["O", "2i", 0.0559, 0.3772, 0.2144], ["O", "2i", 0.0974, 0.3195, 0.9238], ["O", "2i", 0.1034, 0.6194, 0.2549], ["O", "2i", 0.223, 0.7843, 0.7192], ["O", "2i", 0.2183, 0.4593, 0.6373], ["O", "2i", 0.2453, 0.0418, 0.2113], ["O", "2i", 0.3361, 0.5271, 0.9306], ["O", "2i", 0.3466, 0.748, 0.3854], ["O", "2i", 0.4039, 0.0784, 0.7574], ["O", "2i", 0.4471, 0.419, 0.3399], ["O", "2i", 0.4616, 0.8209, 0.0978], ["O", "2i", 0.4923, 0.2367, 0.1946]], "relaxed_in": "r²SCAN", "starting_structure": "a calculated one from the Open Quantum Materials Database"}, "ground_state": {"method": "r²SCAN", "program": "dft", "energy_above_hull_meV_per_atom": 0, "band_gap_eV": 4.92, "magnetic_order": "none"}, "notes_on_the_results": {"notes": ["The gap with spin–orbit coupling is HSE06's, plus the 0.01 eV that the coupling adds to the gap in r²SCAN on this structure."], "on_the_method": {"known_error": "In our tests on 19 crystals other than halides to which it gave over 6 eV, HSE06 missed the measured gap, mostly an edge of absorption, by 0.65 eV on average, and was usually too narrow."}}, "run_times": {"this_property": ["HSE06 single point with band energies (42 atoms, 12 k-points, bands at 6 k-points): 47 s on 16 vCPUs (AMD EPYC).", "r²SCAN+SOC single point with band energies (42 atoms, 3×3×3 k-mesh, with a search for the band edges over many further k-points): 52 s on 16 vCPUs (AMD EPYC).", "Together these used 26 vCPU-minutes.", "Of these, the runs added for a study of the band edges with spin–orbit coupling (methods run: r²SCAN+SOC) used 14 vCPU-minutes.", "A calculation may also rest on runs that weren't added for it."]}}